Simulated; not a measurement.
{"formula": "Y6UO12", "space_group": "R-3", "property": "Seebeck coefficient against doping and temperature", "of": {"carriers": "electrons"}, "method": {"name": "Boltzmann equation at a constant relaxation time, on r²SCAN's bands with spin–orbit coupling", "program": "The DFT code and BoltzTraP2 26.3.1", "known_error": "In our only tests with gaps over 1 eV in r²SCAN, on three oxides and TiCoSb, whose gaps reach 2.2 eV, it fell short of all 14 measured coefficients, typically by a third."}, "notes": ["BoltzTraP2 interpolated the bands from 49 k-points that symmetry leaves distinct, and misses further points near the edges by about 2 meV.", "Each mass is that of one parabolic band with as many electrons and the same conductivity or Seebeck coefficient.", "The values without an axis are for grains of all orientations side by side.", "While one sign of carrier conducts, the coefficient depends on how the relaxation time changes with energy, and not on its length. The second set of values has scattering in proportion to the density of states, which in doped crystals missed measurements by more, nearly always falling short, and sometimes had the wrong sign.", "The highest power factor is sought among the dopings of 10¹⁷ to 10²¹ per cm³ that give the coefficient the carriers' own sign, and leave the Fermi level within 0.5 eV of the gap.", "Doping only moves the Fermi level in the static crystal's bands, which is crude at 10²¹ per cm³. Phonon drag and polarons are left out, and whether the crystal can be so doped or so heated isn't calculated.", "The remaining notes are on the crystal's structure and ground state.", "Where empty 5f levels set the gap, that in r²SCAN can be far narrower than a hybrid functional's, and we haven't tested it against measurement.", "With spin–orbit coupling a gap in r²SCAN is usually too narrow, so it needn't be nearer the real one than the gap without."], "caution": "Some of these results are doubtful; see the notes after them.", "structure": {"cell": {"a": 9.945, "c": 9.373}, "sites": [["Y", "18f", 0.0376, 0.2511, 0.6417], ["U", "3a", 0, 0, 0], ["O", "18f", 0.03, 0.2205, 0.3978], ["O", "18f", 0.0358, 0.1958, 0.887]], "relaxed_in": "r²SCAN", "starting_structure": "a calculated one from the Materials Project"}, "values": {"net_doping_per_cm3": [1e+18, 1e+19, 1e+20, 1e+21], "seebeck_coefficient_microvolt_per_K": {"300 K": [-754, -556, -356, -148], "600 K": [-762, -564, -364, -155], "900 K": [-763, -566, -367, -157]}, "seebeck_coefficient_with_scattering_by_density_of_states_microvolt_per_K": {"300 K": [-734, -536, -337, -130], "600 K": [-757, -558, -359, -151], "900 K": [-759, -566, -367, -159]}, "seebeck_coefficient_by_axis_microvolt_per_K": {"a": {"300 K": [-756, -558, -358, -150], "600 K": [-763, -565, -365, -156], "900 K": [-764, -567, -367, -158]}, "c": {"300 K": [-749, -551, -352, -143], "600 K": [-760, -561, -362, -152], "900 K": [-760, -564, -365, -155]}}, "conductivity_over_relaxation_time_1e18_per_ohm_m_s": {"300 K": [0.0002, 0.002, 0.02, 0.17], "600 K": [9.5e-05, 0.00095, 0.0094, 0.081], "900 K": [6.2e-05, 0.00062, 0.0061, 0.053]}, "conductivity_over_relaxation_time_by_axis_1e18_per_ohm_m_s": {"a": {"300 K": [0.00022, 0.0022, 0.021, 0.18], "600 K": [0.0001, 0.001, 0.01, 0.089], "900 K": [6.9e-05, 0.00069, 0.0068, 0.059]}, "c": {"300 K": [0.00017, 0.0017, 0.016, 0.14], "600 K": [7.6e-05, 0.00076, 0.0075, 0.064], "900 K": [5e-05, 0.00049, 0.0049, 0.042]}}, "fermi_level_above_the_conduction_band_bottom_eV": {"300 K": [-0.21, -0.15, -0.08, -0.02], "600 K": [-0.43, -0.31, -0.2, -0.07], "900 K": [-0.67, -0.49, -0.31, -0.12]}, "conductivity_mass_in_electron_masses": {"300 K": [140, 140, 140, 170], "600 K": [300, 300, 300, 350], "900 K": [450, 450, 460, 530]}, "seebeck_mass_in_electron_masses": {"300 K": [7.5, 7.5, 7.4, 6.0], "600 K": [4.0, 4.0, 3.9, 3.2], "900 K": [2.7, 2.7, 2.7, 2.2]}, "highest_power_factor_over_relaxation_time_1e10_W_per_m_K2_s": {"300 K": 0.42, "600 K": 0.22, "900 K": 0.15}, "doping_at_that_power_factor_per_cm3": {"300 K": 5e+20, "600 K": 6e+20, "900 K": 6e+20}, "seebeck_coefficient_at_that_power_factor_microvolt_per_K": {"300 K": -206, "600 K": -206, "900 K": -209}, "gap_of_these_bands_eV": 2.02}, "ground_state": {"method": "r²SCAN", "program": "dft", "energy_above_hull_meV_per_atom": 0, "magnetic_order": "none"}, "notes_on_the_results": {"notes": ["The electrons are so heavy that they may hop rather than move in bands, which the calculation assumes.", "The bands have a gap of 2.02 eV, against a gap of 2.17 eV without spin–orbit coupling. r²SCAN puts empty f bands too low and filled ones too high, so these results would be unreliable if the narrow f bands of U lay near a band edge, which this calculation doesn't tell.", "Within 0.3 eV of their bottom, the conduction bands have minima at the zone-boundary point k = (0, 1, 0.5) (one valley). Here k is in the reciprocal axes of the conventional cell. Valleys with a barrier of under 15 meV between them count as one.", "The electrons are so heavy that their band is probably the f band of U, so these values are unreliable."]}, "run_times": {"this_property": ["r²SCAN+SOC single point with band energies, 2 runs (19 atoms, 54 k-points): 32 s (bands at 32 k-points) and 37 s (bands at 57 k-points) on 16 vCPUs (Intel Xeon).", "BoltzTraP2, band interpolation and Boltzmann transport (19 atoms, 16 bands, 49 irreducible k-points): 2 s on 4 vCPUs (AMD EPYC).", "BoltzTraP2, band interpolation and search for valleys (19 atoms, 16 bands, 49 irreducible k-points): 1 s on 4 vCPUs (AMD EPYC).", "Together these used 19 vCPU-minutes."]}}